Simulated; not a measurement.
{"formula": "Zr4CuSnC2", "space_group": "P-6m2", "property": "Bader charges", "method": {"name": "r²SCAN, with Bader's analysis of the density", "program": "our DFT code", "known_error": "In our tests on over 100 crystals, our DFT code's and VASP's mean charges of an element differed by 0.01 e in the median, and by about 0.3 e at most, in perchlorates, where our DFT code's match a calculation with all the electrons."}, "notes": ["A Bader charge is not an oxidation state: in a salt it's usually smaller, and in an alloy it also counts how the atoms share the space.", "Our own script averages the atoms' charges, and gives any maximum of the density on a bond between two like atoms of a non-metal or metalloid to those atoms.", "Electrons between the atoms, as in an electride, count as an atom's unless the density has a maximum there.", "The values leave out spin–orbit coupling."], "structure": {"cell": {"a": 3.353, "c": 13.978}, "sites": [["Zr", "2g", 0, 0, 0.3264], ["Zr", "2h", "1/3", "2/3", 0.1441], ["Cu", "1a", 0, 0, 0], ["Sn", "1d", "1/3", "2/3", 0.5], ["C", "2i", "2/3", "1/3", 0.2376]], "relaxed_in": "r²SCAN", "starting_structure": "a calculated one from the Open Quantum Materials Database"}, "values": {"mean_charges_e": {"Zr": 1.63, "Cu": -1.2, "Sn": -0.99, "C": -2.17}, "mean_basin_volumes_Å3": {"Zr": 14.0, "Cu": 21.8, "Sn": 28.6, "C": 14.8}}, "ground_state": {"method": "r²SCAN", "program": "our DFT code", "energy_above_hull_meV_per_atom": 107, "magnetic_order": "none"}, "run_times": {"this_property": ["Our DFT code, r²SCAN single point with Bader charges (8 atoms, 900 k-points): 51 s on 4 vCPUs (Intel Xeon)."]}}